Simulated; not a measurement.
{"formula": "Ca2AgSbO6", "space_group": "P2_1/m", "property": "band gap", "method": {"name": "HSE06, without phonons or spin–orbit coupling, but for the values that name the coupling", "program": "dft", "known_error": "In our one test on a compound with trivalent Cu, Ag or Au, the mixed-valent AgO, HSE06's gap was a few tenths of an eV narrower than the measured one, though it often overstates other metals' gaps between d levels."}, "notes": ["HSE06's band edges were sought on its k-mesh, at points where the ground state's bands lie at or near their edges, and where its own levels pointed to a narrower gap. So a place that symmetry doesn't fix is usually taken from those bands, and is only rough.", "The change that spin–orbit coupling makes to the gap is from HSE06 made self-consistent with it.", "Coordinates of k are in the reciprocal axes of the conventional cell."], "structure": {"cell": {"a": 5.706, "b": 7.594, "c": 6.05, "beta": 102.91}, "sites": [["Ag", "2a", 0, 0, 0], ["Ca", "2e", 0.0303, 0.25, 0.5776], ["Ca", "2e", 0.5439, 0.25, 0.0445], ["Sb", "2d", 0.5, 0, 0.5], ["O", "2e", 0.5933, 0.25, 0.4437], ["O", "2e", 0.9034, 0.25, 0.9299], ["O", "4f", 0.157, 0.0415, 0.3294], ["O", "4f", 0.3776, 0.0536, 0.7668]], "relaxed_in": "r²SCAN", "starting_structure": "a calculated one from the Materials Project"}, "values": {"band_gap_eV": 1.75, "gap_type": "indirect", "valence_top_at": "near k = (0.22, 0, 0.35)", "conduction_bottom_at": "zone-boundary point k = (0, 0, 0.5)", "least_direct_gap_eV": 1.78, "least_direct_gap_at": "near k = (0.22, 0, 0.35)", "band_gap_with_spin_orbit_eV": 1.76, "least_direct_gap_with_spin_orbit_eV": 1.79}, "ground_state": {"method": "r²SCAN", "program": "dft", "energy_above_hull_meV_per_atom": 51, "band_gap_eV": 0.9, "band_gap_with_spin_orbit_eV": 0.9, "magnetic_order": "none"}, "notes_on_the_results": {"notes": ["At their nearest, the two edges' k-points lie 0.26 Å⁻¹ apart.", "In hindsight, the test on AgO probably shows no error of HSE06's."]}, "run_times": {"this_property": ["HSE06 single point with band energies, 2 runs (20 atoms): 28 s (20 k-points, bands at 3 k-points) and 73 s (60 k-points, bands at 10 k-points) on 16 vCPUs (AMD EPYC).", "HSE06+SOC single point with band energies (20 atoms, 20 k-points, bands at 3 k-points): 97 s on 32 vCPUs (AMD EPYC).", "Together these used 79 vCPU-minutes."]}}